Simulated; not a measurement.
{"formula": "Ag2VI3O11", "space_group": "Pbca", "property": "a calculation that gave no result", "of": "the gap in a hybrid made for molecules, with unscreened exchange at long range", "method": {"name": "a long-range corrected hybrid, starting from the crystal as relaxed in r²SCAN+rVV10", "program": "The DFT code for the ground state", "settings": {"hybrid": "LC-wPBE"}, "in_general": "CAM-B3LYP (Yanai et al., 2004) and LC-ωPBE (Vydrov and Scuseria, 2006) lack a crystal's screening. Spin–orbit coupling and zero-point motion are left out. Allowing for those, in our tests CAM-B3LYP's gaps were 1 to 3 eV too wide in semiconductors and main-group oxides, and LC-ωPBE's 4 to 5, reaching 5 and 7 with partly filled d shells. CAM-B3LYP was within about 1 eV in alkali halides and alkaline-earth fluorides. The DFT code gives the levels and the moments. Our own scripts find the band edges, taking levels between the k-mesh's points from a like hybrid of shorter range."}, "notes": ["Its times may leave out other runs that it had begun."], "structure": {"cell": {"a": 7.051, "b": 34.616, "c": 7.718}, "sites": [["Ag", "8c", 0.0482, 0.0821, 0.2363], ["Ag", "8c", 0.0458, 0.2387, 0.7816], ["V", "8c", 0.0406, 0.5819, 0.7823], ["I", "8c", 0.19, 0.6831, 0.0537], ["I", "8c", 0.1995, 0.6492, 0.5356], ["I", "8c", 0.2477, 0.0063, 0.0188], ["O", "8c", 0.0177, 0.121, 0.8743], ["O", "8c", 0.051, 0.6887, 0.4674], ["O", "8c", 0.0535, 0.5299, 0.8982], ["O", "8c", 0.0547, 0.038, 0.9518], ["O", "8c", 0.0704, 0.1865, 0.4116], ["O", "8c", 0.0814, 0.6066, 0.9556], ["O", "8c", 0.1834, 0.69, 0.8193], ["O", "8c", 0.2001, 0.6215, 0.3343], ["O", "8c", 0.2154, 0.5314, 0.2254], ["O", "8c", 0.2288, 0.7333, 0.1075], ["O", "8c", 0.2339, 0.0748, 0.6925]], "relaxed_in": "r²SCAN+rVV10", "starting_structure": "a measured one from the Crystallography Open Database"}, "notes_on_the_results": {"notes": ["For this cell, the quick way to the hybrid's levels needs more memory than its run had here, and the other way might outlast the hours that it's given."]}, "run_times": {"this_calculation": ["The DFT code, check of an input that wasn't run, unfinished: 9 s on 32 vCPUs (AMD EPYC)."]}}